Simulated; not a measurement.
{"fragment": "Mo(C6H6)2", "formula": "MoC12H12", "covered_by": "C6H6*, 2 in the cell, or 1.2 a nm²", "abbreviations": {"C6H6": "benzene, C6H6"}, "face": "Mo(321)", "about": "Part of a network of reactions for the thermal atomic layer deposition of Mo on itself. The slab was cut from the crystal at rev-vdW-DF2's lattice (a = 3.149 Å), and is 8.2 Å thick, with its lowest 45% of atoms held. It has narrow (110) terraces, between close-packed steps. In rev-vdW-DF2's tests of this slab with Cl, CO and an adatom, a finer k-mesh than the energies' moved an energy of adsorption by up to 0.02 eV (0.9%), a wider cell (where the site was the same) by 0.010 eV (0.5%), and more held layers by 0.007 eV (0.4%), where the percentages are of those energies' mean size.", "method": "Plane-wave PAW DFT in our DFT code. rev-vdW-DF2 made the structures and vibrations, from starts that learned potentials proposed, and r²SCAN+rVV10, optB88-vdW and RPBE are single points on those structures. optB88-vdW is close kin to rev-vdW-DF2, so their agreement shows little. RPBE has no dispersion, so it binds large fragments too weakly, to the slab and to each other. A star marks what is adsorbed. Energies are electronic, with no zero-point energy unless they say so. PET-MAD ran with D3 dispersion. The slab is Mo99, with its lowest 45 atoms held, in a cell of 1.67 nm² by 25 Å, with a dipole correction. Its k-mesh is 2×2 shifted for structures and 2×2 shifted for energies, which are extrapolated from a Gaussian smearing of 0.2 eV. Each energy had a search for lower electronic states. rev-vdW-DF2's also tested for a magnet, and the other methods have spin only where it found one. In a bond or a structure the slab's atoms are marked (s) and the layer's (l), and z is from the slab's highest atom under the layer alone. Atoms count as bonded within 1.22 times the sum of their covalent radii plus 0.1 Å, and hollows of different stacking aren't told apart. Wavenumbers are with the slab held still, so by the reduced mass the stretch of a bond to one of its atoms is too low, by up to about half where that atom is much the lighter. The layer is held still too, so the stretch of a heavy atom's bond to one of its light atoms can be several times too low. The layer's copies are spectators, and whatever the equation names is added to them. Every structure has that same count, which stay whole on the slab but are arranged anew, and its energy is taken against the layer alone, as its own search arranged it, which needn't be the lowest way. What is added can squeeze the spectators into the rest of a small cell, which can cost more than on a wide face at this coverage. Only a metal atom that is added, bare or in a complex, may bond to spectators, and not if one of its ligands is their like. Any other bond to one counts as another species, and so as another step. Whether such a layer would form, or last at a process's temperature, isn't tested here.", "the_layer_alone_in_rev-vdW-DF2": {"copies_by_their_bonds": {"C to 1 Mo (×2); C to 2 Mo (×4)": 2}}, "known_errors": ["Against 9 binding energies of H, O and small molecules on Ru, Rh and Ir, derived from measurements, the mean absolute error was 0.33 eV (29% of the mean size) in rev-vdW-DF2, 0.49 (43%) in r²SCAN+rVV10, 0.33 (29%) in optB88-vdW and 0.29 (25%) in RPBE. In rev-vdW-DF2, all of them were too strong. RPBE's error is mostly that of NH₃ and two alkanes, which it binds too weakly or not at all. In rev-vdW-DF2, 7 differences between them of over 0.2 eV (0.61 on average) were 25% off, and 100% had the right sign. So rev-vdW-DF2 missed our pass mark (0.2 eV and 25%, with differences under 50% off and 85% right in sign). Trends between faces are barely tested. No measured case had a halogen, a precursor or a large ligand, or was on Mo or a compound.", "In all 26 whole reactions that were checked against tabulated enthalpies (of metal halides, carbonyls and RuO₄), all four methods put the way from the gaseous precursor to the film too far uphill, by a mean 1.6 to 1.9 eV a molecule (47% to 57% of the mean size). Their spread doesn't show this error, and how it's shared among the steps is unknown.", "That check is of clean faces. Among spectators only two values were checked, water's binding among O on Ru and CO's barrier to burning among O on Rh (with 0.44 of a layer, against the measured 0.5), and the mean absolute error was 0.18 eV (20% of the mean size) in rev-vdW-DF2, 0.33 (37%) in r²SCAN+rVV10, 0.18 (21%) in optB88-vdW and 0.27 (30%) in RPBE. These are too few for a pass.", "A lower arrangement may exist. A fragment that is no step's reactant has seldom had such a start.", "Of 161 random states and tops on covered faces, a search twice as long from another seed found one lower by over 0.1 eV for 29 (18%), by 1.12 eV at most, and only a higher one for 25. It found one for 1 of the 2 that had none.", "In 14 random cases with no spin in the narrower cells, VASP's r²SCAN+rVV10 gave the saddles' heights over their two ends within 0.008 eV of this program's on average (1.0% of their mean size), and 0.04 eV at worst."], "search": "The learned potential PET-MAD relaxed 56 starts, and then 48 changes to the lowest. The starts brought the free molecule down onto the layer or into a hole in it, or took its poses from the clean face, so a lower form may lie behind a barrier. One more had DFT's state on the clean face, held while the spectators settled. Some were set aside, as it broke up (3 starts). Another learned potential relaxed the lowest again. DFT relaxed 5 of the proposed structures.", "reaction": "Mo(C6H6)2(g) → Mo(C6H6)2*", "its_energy_eV": {"covered": {"rev-vdW-DF2": -4.52, "r²SCAN+rVV10": -5.03, "optB88-vdW": -4.12, "RPBE": -1.14, "range": "3.89 eV, 105% of their mean size (0.91 eV without RPBE)", "signs": "agree"}, "clean": {"rev-vdW-DF2": -5.3, "r²SCAN+rVV10": -5.86, "optB88-vdW": -5.04, "RPBE": -2.62}}, "rise_from_the_clean_face_eV": {"rev-vdW-DF2": 0.78, "r²SCAN+rVV10": 0.83, "optB88-vdW": 0.92, "RPBE": 1.47, "range": "0.69 eV, 69% of their mean size (0.14 eV without RPBE)", "signs": "agree"}, "entrance": "PET-MAD pressed the molecule through the layer onto the slab and lifted it off in several ways, and DFT relaxed only the highest point of the lowest one or two, with the height of its centre held and springs that keep its bonds from stretching far, which can raise it. A point whose layer then moved by over 0.8 Å is passed over, so the easiest way in may be lower. It lay 4.4 Å from the slab, and at -0.45 eV against the free molecule in rev-vdW-DF2. So no clear barrier over the gas was seen, but the potential may hide one further in. The layer moved by up to 0.3 Å in that relaxation, so a point further in may lie higher.", "in_rev-vdW-DF2": {"bonded": "Mo to 6 Mo; C to 2 Mo (×5); C to 1 Mo (×4)", "bonded_on_the_clean_face": "Mo to 6 Mo; C to 2 Mo (×4); C to 1 Mo (×5)", "bonds_to_the_slab_Å": {"Mo1–Mo(s)": [2.62, 2.69, 2.73, 2.93, 3.06, 3.18], "C2–Mo(s)": [2.37, 2.56], "C4–Mo(s)": [2.39, 2.49], "C6–Mo(s)": [2.18], "C8–Mo(s)": [2.43, 2.61], "C10–Mo(s)": [2.23], "C12–Mo(s)": [2.44, 2.46], "C14–Mo(s)": [2.35], "C16–Mo(s)": [2.38, 2.4], "C18–Mo(s)": [2.27]}, "own_bonds_Å": {"C2–C4": 1.49, "Mo1–C6": 2.67, "C4–C6": 1.48, "C6–C8": 1.49, "C8–C10": 1.44, "C2–C12": 1.48, "C10–C12": 1.44, "Mo1–C14": 2.5, "C14–C16": 1.5, "C16–C18": 1.45, "Mo1–C20": 2.46, "C18–C20": 1.49, "Mo1–C22": 2.31, "C20–C22": 1.43, "Mo1–C24": 2.27, "C14–C24": 1.46, "C22–C24": 1.42}, "bader_charge_e": -1.93, "bader_charges_e": {"Mo1": 0.47, "C2": -0.24, "C4": -0.24, "C6": -0.26, "C8": -0.23, "C10": -0.18, "C12": -0.25, "C14": -0.24, "C16": -0.28, "C18": -0.18, "C20": -0.14, "C22": -0.14, "C24": -0.16}, "work_function_eV": {"the_layer_alone": 3.82, "with_it": 3.38}, "wavenumbers_cm-1": "80 94 112 130 140 154 164 185 191 203 268 274 279 304 332 385 399 438 487 513 527 530 536 566 581 655 687 732 738 752 761 781 787 806 816 834 848 852 855 886 900 924 964 970 979 1011 1046 1065 1065 1084 1089 1210 1229 1239 1250 1270 1286 1313 1328 1333 1357 1363 1413 2695 2848 2876 2912 2950 2960 2998 3007 3028 3054 3055 3076", "to_the_nearest_spectators_Å": ["H17–H(l) 2.19", "H19–H(l) 2.38"], "structure_Å": "Mo1 0.00 0.00 0.84; C2 -5.06 -0.18 1.51; H3 -5.63 -0.97 2.02; C4 -3.64 -0.53 1.25; H5 -3.39 -1.57 1.43; C6 -2.54 0.42 1.52; H7 -1.74 0.02 2.21; C8 -2.96 1.83 1.74; H9 -2.16 2.50 2.12; C10 -4.31 2.14 2.16; H11 -4.50 3.08 2.69; C12 -5.37 1.21 1.92; H13 -6.30 1.38 2.48; C14 1.64 -1.23 2.27; H15 1.56 -2.28 2.58; C16 3.02 -0.74 1.95; H17 3.84 -1.27 2.47; C18 3.14 0.68 1.70; H19 3.95 1.23 2.20; C20 1.83 1.40 1.69; H21 1.88 2.47 1.42; C22 0.87 1.06 2.69; H23 0.23 1.81 3.17; C24 0.73 -0.32 2.96; H25 0.06 -0.69 3.74; Mo(s) 1.85 0.39 -1.58; Mo(s) -0.54 -1.00 -1.64; Mo(s) -2.46 0.58 -0.64; Mo(s) -0.12 2.04 -0.79; Mo(s) -0.36 -3.02 -0.09; Mo(s) 1.97 -1.63 -0.02; Mo(s) -4.87 -0.62 -0.80; Mo(s) -6.82 0.88 -0.02; Mo(s) -4.51 2.40 -0.04; Mo(s) -2.13 3.56 -0.03; Mo(s) 4.32 -0.27 0.01; H(l) 3.74 -3.40 2.03; H(l) 4.93 3.34 1.71"}, "doubts": ["Some of these results are doubtful; see the notes after them."], "notes_on_the_results": {"doubts": ["Mo(C6H6)2* has a ring that lies on the surface, and holds its Mo by only one carbon, so it's well on the way to splitting.", "Mo(C6H6)2* on the clean face has a ring that lies on the slab, and holds its Mo by only one carbon, so it's well on the way to splitting."]}, "run_times": ["a search for a fragment's layers with the learned potential PET-MAD (207 atoms): 6,317 s on 16 vCPUs (AMD EPYC).", "anneals by molecular dynamics, and relaxations with a learned potential, and not DFT (123 atoms): 147 s on one shared H100.", "relaxations with a learned potential, and not DFT, 2 runs (123 to 148 atoms): 2 to 3 s each on one shared H100.", "rev-vdW-DF2 relaxation of a slab in our DFT code, 9 runs (123 to 148 atoms): 201 to 933 s each on 16 vCPUs (AMD EPYC, Intel Xeon).", "rev-vdW-DF2 single point on a slab in our DFT code, with a search for lower electronic states, 7 runs (123 to 148 atoms): 87 to 1,463 s each on 16 vCPUs (AMD EPYC, Intel Xeon).", "a search for a fragment's poses with the learned potential PET-MAD (124 atoms): 1,890 s on 16 vCPUs (AMD EPYC).", "a search for a fragment's poses among spectators with the learned potential PET-MAD (148 atoms): 2,065 s on 16 vCPUs (Intel Xeon).", "a search for spectators' places around a held fragment with the learned potential PET-MAD (148 atoms): 260 s on 16 vCPUs (Intel Xeon).", "r²SCAN+rVV10 single point on a slab in our DFT code, with a search for lower electronic states, 4 runs (123 to 148 atoms): 277 to 516 s each on 16 vCPUs (AMD EPYC, Intel Xeon).", "optB88-vdW single point on a slab in our DFT code, with a search for lower electronic states, 4 runs (123 to 148 atoms): 92 to 217 s each on 16 vCPUs (AMD EPYC, Intel Xeon).", "RPBE single point on a slab in our DFT code, with a search for lower electronic states, 4 runs (123 to 148 atoms): 43 to 182 s each on 16 vCPUs (AMD EPYC, Intel Xeon).", "rev-vdW-DF2 force constants of an adsorbate by finite differences in our DFT code, 5 runs (148 atoms): 1,065 to 4,211 s each on 16 vCPUs (AMD EPYC, Intel Xeon).", "rev-vdW-DF2 relaxation with a molecule's height held in our DFT code, with the learned potential PET-MAD choosing the steps, 2 runs (148 atoms): 686 to 1,129 s each on 16 vCPUs (AMD EPYC, Intel Xeon)."]}